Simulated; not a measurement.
{"formula": "Ag6InCl12", "space_group": "R-3", "property": "plasma frequency and Fermi velocity", "method": {"name": "r²SCAN+rVV10", "program": "The DFT code and BoltzTraP2 26.3.1", "known_error": "In our tests on 28 metals, its plasma frequencies missed the measured ones by 13% in the median and were mostly too high, most of all in the magnets Fe and FeSn, at 1.7 and 2.6 times the measured."}, "notes": ["BoltzTraP2 interpolated the bands from 222 irreducible k-points. The sums over the Fermi surface are at 300 K, without spin–orbit coupling. The plasma frequency is Drude's, unscreened. All electrons are taken to have one mean free path λ, which isn't calculated. Correlations that make electrons heavier are left out."], "caution": "Some of these results are doubtful; see the notes after them.", "structure": {"cell": {"a": 11.254, "c": 12.15}, "sites": [["Ag", "18f", 0.0157, 0.2576, 0.6417], ["In", "3a", 0, 0, 0], ["Cl", "18f", 0.0086, 0.1868, 0.3739], ["Cl", "18f", 0.001, 0.1824, 0.8793]], "relaxed_in": "r²SCAN+rVV10", "starting_structure": "a calculated one from the Alexandria database"}, "values": {"plasma_frequency_eV": 1.28, "rms_fermi_velocity_1e5_m_per_s": 2.18, "resistivity_times_mean_free_path_1e-16_ohm_m2": 67.9, "lowest_plasma_frequency_eV": 0.14, "highest_plasma_frequency_eV": 1.56, "resistivity_times_mean_free_path_along_best_axis_1e-16_ohm_m2": 45.5, "resistivity_times_mean_free_path_along_worst_axis_1e-16_ohm_m2": null}, "ground_state": {"method": "r²SCAN+rVV10", "program": "dft", "energy_above_hull_meV_per_atom": 27, "magnetic_order": "none"}, "notes_on_the_results": {"notes": ["The plasma frequency is 1.56 eV in the ab plane and 0.14 along c, with a root mean square of 1.28. On their own k-mesh, these sums have 0.31 states per eV and atom at the Fermi level.", "The resistivity times λ is 45.5 × 10⁻¹⁶ Ω m² in the ab plane and 4500 along c, with a harmonic mean of 67.9. A product of over 999 isn't given as a value, since it is only rough, and the k-mesh's noise can make it far too low.", "A plasma frequency under 0.2 eV may be mostly the k-mesh's noise.", "The remaining notes are on the crystal's structure and ground state.", "The crystal's relaxation moved far from the starting structure.", "The crystal's strongest bonds, judged by their lengths, formed layers before its relaxation, and now form a three-dimensional network.", "By the formula's charges, there are holes on its Ag or its anions, which r²SCAN+rVV10 may spread too far. So the real crystal may have moments or a gap, as most other salts with such holes do in our calculations."]}, "run_times": {"this_property": ["r²SCAN+rVV10 single point with band energies, 5 runs (19 atoms, 5×5×5 k-mesh): from 11 s (bands at 32 k-points) to 51 s (bands at 320 k-points) on 16 vCPUs (Intel Xeon), summing to 2.7 min.", "BoltzTraP2, band interpolation and Boltzmann transport, 3 runs (19 atoms, 4 bands): from 2 s (32 irreducible k-points) to 2 s (222 irreducible k-points) on 4 vCPUs (AMD EPYC), summing to 6 s.", "Together these used 44 vCPU-minutes."]}}